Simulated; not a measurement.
{"formula": "KCuZrS3", "space_group": "Cmcm", "property": "point defect", "of": {"defect": "Zr on Cu's site"}, "method": {"name": "r²SCAN supercell at one k-point, searched from several starting structures in PBEsol, corrected for its size, and set against HSE06's band edges", "program": "VASP 6.6.1, with our DFT code for the band edges and the permittivity, and pydefect 0.10.1 for the correction"}, "notes": ["Charges from +3 to +1 were calculated, in a supercell of 60 atoms whose images lie 9.8 Å apart. There, at one mean-value k-point, away from Γ, VASP relaxed ten defect structures with PBEsol, and then, with r²SCAN, the best at each charge that the defect held. A relaxation stops, often at its first step in the second functional, once it is predicted to gain under 4 meV more in the first or 8 meV in the second, and that gain is counted. One that runs out of steps may have up to 50 meV left. The size correction (after Kumagai and Oba) uses a static permittivity of 7 to 56 by axis.", "Where Zr has a partly filled d or f shell, its levels are less sure, since r²SCAN misplaces such a shell.", "Only the nearest neighbours are listed, so longer bonds may be left out.", "The remaining notes are on the crystal's structure and ground state.", "r²SCAN puts Cu's and Ag's filled d levels too high, so such a compound's gap is typically 0.6 to 1.1 eV too narrow, and can close."], "caution": "Some of these results are doubtful; see the notes after them.", "values": {"host_band_gap_eV": 1.49, "stable_charges": null, "transition_levels": [{"charges": "+3/+2", "above_valence_band_eV": null, "below_conduction_band_eV": null}, {"charges": "+2/+1", "above_valence_band_eV": null, "below_conduction_band_eV": null}, {"charges": "+1/0", "above_valence_band_eV": null, "below_conduction_band_eV": null}], "formation_energy_with_fermi_level_at_valence_band_top_eV": {"+3": -1.28, "+2": null, "+1": 0.88, "0": null}, "formation_energy_with_fermi_level_in_mid_gap_eV": null, "growth_for_these_energies": {"favours_the_defect": "most", "chemical_potentials_from_elements_at_0_K_eV": {"Zr": -2.3, "Cu": 0.0}, "in_equilibrium_with": ["elemental Cu", "solid KZr₂S₄ (structure by analogy)", "solid K₂ZrS₃ (structure by analogy)"]}, "opposite_growth": {"chemical_potentials_from_elements_at_0_K_eV": {"Zr": -5.93, "Cu": -0.53}, "in_equilibrium_with": ["solid KS₃ from the Materials Project", "solid KCu₃S₃ from Alexandria"], "adds_to_formation_energy_eV": 3.1}, "unpaired_electrons": {"+3": 0, "+2": 1, "+1": 0}}, "structure": {"cell": {"a": 3.753, "b": 14.108, "c": 9.807}, "sites": [["K", "4c", 0, 0.2557, 0.25], ["Cu", "4c", 0, 0.5342, 0.25], ["Zr", "4a", 0, 0, 0], ["S", "4c", 0, 0.9368, 0.25], ["S", "8f", 0, 0.379, 0.5544]], "relaxed_in": "r²SCAN", "starting_structure": "a calculated one from the Materials Project"}, "ground_state": {"method": "r²SCAN", "program": "our DFT code", "energy_above_hull_meV_per_atom": 0, "magnetic_order": "none"}, "notes_on_the_results": {"notes": ["Aligned by the mean electrostatic potential, HSE06's valence-band top lies 0.52 eV below r²SCAN's, and its conduction-band bottom 0.11 eV above r²SCAN's, whose gap is 0.86 eV with the supercell's settings. Unless it is said below, a deep level stays put while those edges move, so its depth changes by that edge's shift.", "The charges' crossing (+3/+1) lies 1.08 eV above the valence-band top. The level (+1/0) isn't settled: at a charge of 0, its electron might trap itself in so polar a crystal, and no distortion that would trap it was calculated. It isn't known whether the defect can turn negative.", "At a charge of +3, it has 4 S at 2.39 Å, where Cu had 4 S at 2.28 to 2.33 Å, and lies 0.3 Å off the site. At a charge of +1, it has 4 S at 2.43 to 2.46 Å, where Cu had 4 S at 2.28 to 2.33 Å, and lies 0.3 Å off the site. At a charge of +2 the defect has the localised electron. 28% of its orbital is on one Zr, with 36% in all on four more Zr nearby. The first Zr's 6 bonds to S, of 2.38 to 3.47 Å, lengthen by between 0.02 and 0.04 Å.", "The following capture's numbers are only for information, and aren't settled, since the energy of one of its two charges isn't. At a charge of +2 the defect can capture a hole from the valence-band top, which frees 0.87 eV. The atoms then move, by 1.5 amu^½ Å in mass-weighted distance, and give 0.38 eV to phonons, so the emission peaks at 0.48 eV. Of that relaxation, 0.22 eV is the correction for the cell's size, mostly for the ions' polarisation beyond it. The motion and its forces are only those within the cell. By the forces that set off that motion, the phonons' mean energy is 33 meV, and so the Huang–Rhys factor is 12. That makes the band 0.26 eV wide at half its height in the cold, and 0.35 eV at 300 K. The two states' parabolas cross 0.15 eV up, which is the classical barrier to capture without light. Any error in HSE06's gap passes into these energies.", "These further numbers aren't settled. With a calculated band mass of 0.77 free-electron masses, a hydrogen-like model would bind the electron at a charge of 0 by roughly 0.015 eV.", "At a charge of +2 the electron is loosely trapped. In our tests such ones came out up to 1.1 eV deeper than in HSE06, so that charge's energy and levels aren't settled. That charge may be the lowest in mid-gap, so the energy there isn't settled.", "These numbers aren't settled, and are only for information. The charges that came out stable are +3, +2, +1 and 0. With the Fermi level at the valence-band top, the formation energy came out at −0.42 eV at a charge of +2 and 2.36 eV or less at 0. A bound isn't a run's energy, but that of the next charge with a weakly bound carrier added. A localised carrier's energy is from an orbital of the distorted cell without it, and moves with its band edge from r²SCAN to HSE06. Counted from the valence-band top, the runs put the level (+3/+2) at 0.87 eV and the level (+2/+1) at 1.30 eV. In mid-gap the formation energy came out at 0.95 eV.", "With the Fermi level less than 0.43 eV above the valence-band top its energy is below zero, so it would form until it had pushed the Fermi level back."], "on_the_method": {"known_error": "This sort of defect wasn't checked systematically, but donors' levels deeper than 0.1 eV were 0.4 eV from measured ones on average, and anion vacancies' 0.6 eV; formation energies were 0.5 eV off for Schottky and Frenkel pairs, nearly all in halides, and a like calculation of neutral oxygen vacancies was 0.8 eV off."}}, "run_times": {"this_property": ["Our DFT code, r²SCAN single point (12 atoms, 48 k-points): 14 s on 4 vCPUs (Intel Xeon Platinum 8375C).", "Our DFT code, HSE06 single point with band energies (12 atoms, 81 k-points, bands at 2 k-points): 2.0 min on 16 vCPUs (Intel Xeon).", "Our DFT code, r²SCAN single point with band energies (12 atoms, 80 k-points, bands at 4 k-points): 18 s on 4 vCPUs (Intel Xeon).", "Our DFT code, r²SCAN DFPT Γ-point phonons, permittivity and Born charges with their ground state (12 atoms, 120 k-points, 675-point k-mesh for the density and further k-points of its own for the field's response): 2.8 min on 16 vCPUs (AMD EPYC).", "pydefect, finite-size charge corrections, 18 runs: 2 to 7 s each on 4 vCPUs (Intel Xeon), summing to 53 s.", "Its runs, timed or not, include those on the perfect crystal, and any on an element, but not those behind its hull of competing phases."]}}